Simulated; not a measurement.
{"formula": "Ca2Pt3Al4Ge", "space_group": "P-4m2", "property": "relaxed structure and formation energy", "method": {"name": "r²SCAN", "program": "our DFT code", "known_error": "On alloys and other crystals with few anions or none in our tests, it missed measured formation enthalpies by 0.05 eV per atom and volumes by 1.5% on average. Its competing phases and elements may have used any of our builds. Put on one zero, their energies agreed within 0.13 meV per atom in nine of ten, but about one magnetic run in fifty ended in another state."}, "notes": ["A learned potential took the relaxation's first steps, and DFT finished it. No distortion of lower symmetry was looked for, except any that an order of spins or orbitals brings, so the crystal may be unstable against one.", "The values with spin–orbit coupling rest on a further run, with no atom moved. All the others leave it out. In our tests on six compounds, our DFT code and VASP differed by 0.01 eV per atom on average in the coupling's effect on the formation energy.", "The hull is built from a list of measured and predicted phases of these elements, in the same method. Most of those were relaxed by a learned potential and then loosely by DFT, which in a few left the potential's cell as it was.", "In our tests the cohesive energies of 22 transition metals missed by 0.4 eV per atom on average, and a compound carries its elements' errors in proportion.", "The states at the Fermi level are averaged over about 0.1 eV.", "A label such as Pt1 counts that element's sites, in the structure's order.", "The formation energy is relative to fcc Ca, fcc Pt, fcc Al and diamond Ge.", "Our list of phases has no other structure of this formula, so none was compared."], "structure": {"cell": {"a": 4.235, "c": 10.55}, "sites": [["Ca", "2g", 0, 0.5, 0.2483], ["Pt", "1a", 0, 0, 0], ["Pt", "2g", 0, 0.5, 0.6294], ["Al", "1c", 0.5, 0.5, 0.5], ["Al", "1d", 0, 0, 0.5], ["Al", "2g", 0, 0.5, 0.8637], ["Ge", "1b", 0.5, 0.5, 0]], "relaxed_in": "r²SCAN", "before_relaxation": {"source": "a calculated one from the Alexandria database", "space_group": "P-4m2", "cell": {"a": 4.291, "c": 10.506}, "sites": [["Ca", "2g", 0, 0.5, 0.2469], ["Pt", "1a", 0, 0, 0], ["Pt", "2g", 0, 0.5, 0.6293], ["Al", "1c", 0.5, 0.5, 0.5], ["Al", "1d", 0, 0, 0.5], ["Al", "2g", 0, 0.5, 0.8649], ["Ge", "1b", 0.5, 0.5, 0]]}}, "values": {"formation_energy_eV_per_atom": -0.923, "energy_above_hull_meV_per_atom": 89, "cohesive_energy_eV_per_atom": 4.87, "band_gap_eV": 0.0, "states_at_fermi_level_per_eV_per_atom": 0.42, "unenhanced_sommerfeld_coefficient_mJ_per_K2_per_mol_of_atoms": 0.99, "density_g_per_cm3": 7.43, "volume_Å3_per_atom": 18.92, "magnetic_order": "none", "formation_energy_with_spin_orbit_eV_per_atom": -0.907, "band_gap_with_spin_orbit_eV": 0.0, "states_at_fermi_level_with_spin_orbit_per_eV_per_atom": 0.4, "dimensions_of_bonding": 3, "is_polar": false, "nearest_neighbours_Å": {"Pt–Al": 2.47, "Al–Ge": 2.56, "Ca–Al": 3.22}, "neighbours": {"Ca": "8 Al (4 at 3.22 and 4 at 3.40 Å), 6 Pt (4 at 3.26 and 2 at 3.37 Å) and 2 Ge at 3.37 Å", "Pt1": "4 Al at 2.56 Å, 4 Ge at 2.99 Å and 4 Ca at 3.37 Å [distorted cuboctahedron]", "Pt2": "5 Al (1 at 2.47 and 4 at 2.52 Å) and 4 Ca at 3.26 Å", "Al1 and Al2": "4 Pt at 2.52 Å, 4 Al at 2.99 Å and 4 Ca at 3.40 Å [distorted cuboctahedron]", "Al3": "3 Pt (1 at 2.47 and 2 at 2.56 Å), 2 Ge at 2.56 Å and 4 Ca at 3.22 Å", "Ge": "4 Al at 2.56 Å, 4 Pt at 2.99 Å and 4 Ca at 3.37 Å [distorted cuboctahedron]"}, "lowest_mixture_of_other_formulas": [{"formula": "CaPt2Al2", "space_group": "I4/mmm", "share_of_atoms": 0.333, "formation_energy_eV_per_atom": -1.108, "structure_is_from": "OQMD"}, {"formula": "CaPt3Al5", "space_group": "Pnma", "share_of_atoms": 0.3, "formation_energy_eV_per_atom": -1.036, "structure_is_by_analogy": true}, {"formula": "CaGe", "space_group": "Cmcm", "share_of_atoms": 0.2, "formation_energy_eV_per_atom": -0.757, "structure_is_from": "the Materials Project"}, {"formula": "Pt2Al3", "space_group": "P-3m1", "share_of_atoms": 0.167, "formation_energy_eV_per_atom": -1.083, "structure_is_from": "the Materials Project"}], "energy_above_that_mixture_meV_per_atom": 89}, "notes_on_the_results": {"notes": ["No lower state came from starting with parallel spins."]}, "run_times": {"relaxation_and_ground_state": ["The learned potential PET-MAD, first guess at the structure, which DFT may not use (10 atoms): 17 s on 4 vCPUs (AMD EPYC).", "Our DFT code, r²SCAN single point, 5 runs (10 atoms): from 9 s (64 k-points, spin-polarised) to 20 s (486 k-points) on 4 vCPUs (AMD EPYC), summing to 79 s.", "Our DFT code, r²SCAN relaxation (10 atoms, 196 k-points, 5 steps): 23 s on 4 vCPUs (AMD EPYC).", "Our DFT code, r²SCAN single point with band energies (10 atoms, 256 k-points, bands at 126 k-points): 14 s on 16 vCPUs (AMD EPYC).", "Our DFT code, r²SCAN single point with density of states (10 atoms, 147 k-points, 1,176-point k-mesh for the density of states): 22 s on 4 vCPUs (AMD EPYC).", "Our DFT code, r²SCAN+SOC single point with density of states (10 atoms, 147 k-points, 1,176-point k-mesh for the density of states): 34 s on 16 vCPUs (AMD EPYC).", "Together these used 22 vCPU-minutes."]}}